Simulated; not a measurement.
{"formula": "Cs2SrPuO4", "space_group": "P2/m", "property": "orbital make-up of the electronic states", "method": {"name": "r²SCAN+U (U = 1 eV on Pu), with Löwdin's projections of the states", "program": "dft", "known_error": "We haven't tested it with a U on an f shell, and without a U another choice of orbitals often changes a share by 10 to 60% of itself, and typically moves a centre by 0.1 eV, or by 0.3 for an early metal's d and 0.7 for a metal's p."}, "notes": ["The DFT code projects the states on free atoms' orbitals, made orthogonal by Löwdin's method, and our own script averages over energy, so counts and shares are approximate.", "A shell's centre is the mean energy of the middle 80% of its filled states, over all its element's atoms, and its marks are the means around their 10% and 90% points. Its count includes its share of the bonds, so a formally empty shell has one too.", "What a shell has below the lowest energy that is counted, as in the 2s bands of N, O and F, is left out, so its count can be short.", "Energies are from the valence-band top, and states are counted down to −12 eV, or −17 for Cs 5p. A shell may have gaps between its marks, so its centre is a mean and needn't be a level. Weight in a distant band can pull a mark far out, and the centre too.", "The U lowers the filled states of the shell that it acts on and raises the empty ones, so these figures depend on its size.", "In reality the 5f states of Pu are much changed by spin–orbit coupling and by correlation, which are left out, so their figures are only a rough guide.", "The shares of the highest filled and the lowest empty state are means over any states that are degenerate with them. Those within 0.3 eV can differ, since a flatter band nearby can outweigh that state.", "The rest of the states lies in shells that aren't named, such as most elements' outer s, or in no orbital, as between the atoms. At the lowest empty state it is so large that the named shells are a poor description. Most metals' empty p shells aren't projected on, so their neighbours' counts and shares take in part of that weight.", "The empty d shell of Sr is projected on for the shares, and not for the counts.", "The empty d shell of Cs isn't projected on, so the other atoms' shares take in part of that weight.", "The d shells of Sr and Pu are wide enough to take in part of the neighbours' states, so their weight in the filled states can be too high.", "These states are calculated without spin–orbit coupling, which would split Cs 5p.", "The remaining notes are on the crystal's structure and ground state.", "With spin–orbit coupling a gap in r²SCAN+U is usually too narrow, so it needn't be nearer the real one than the gap without.", "r²SCAN+U can choose the wrong magnetic order, or give one to a crystal that really has none."], "caution": "The crystal's structure or ground state is in some doubt; see the notes after the results.", "values": {"filled_shells": {"Cs 5p": {"electrons_per_atom": 5.9, "centre_eV": -8.98, "lower_mark_eV": -10.2, "upper_mark_eV": -8.0}, "Pu 6d": {"electrons_per_atom": 1.5, "centre_eV": -2.72, "lower_mark_eV": -4.6, "upper_mark_eV": -1.9}, "Pu 5f": {"electrons_per_atom": 4.8, "centre_eV": -1.02, "lower_mark_eV": -2.4, "upper_mark_eV": -0.1}, "O 2p": {"electrons_per_atom": 5.0, "centre_eV": -2.08, "lower_mark_eV": -3.0, "upper_mark_eV": -1.1}}, "shares_within_0.3_eV_of_the_valence_band_top_percent": {"Pu 5f": 68, "O 2p": 27, "Sr 4d": 1, "the rest": 3}, "shares_within_0.3_eV_of_the_conduction_band_bottom_percent": {"Pu 5f": 75, "O 2p": 11, "Sr 4d": 4, "Pu 6d": 1, "the rest": 10}, "shares_of_the_highest_filled_state_percent": {"Pu 5f": 72, "O 2p": 25, "the rest": 3}, "shares_of_the_lowest_empty_state_percent": {"Sr 4d": 29, "Pu 6d": 2, "O 2p": 1, "the rest": 69}}, "structure": {"cell": {"a": 6.376, "b": 3.679, "c": 7.187, "beta": 107.88}, "sites": [["Cs", "1a", 0, 0, 0], ["Cs", "1e", 0.5, 0.5, 0], ["Sr", "1f", 0, 0.5, 0.5], ["Pu", "1g", 0.5, 0, 0.5], ["O", "2m", 0.2646, 0, 0.6655], ["O", "2n", 0.2994, 0.5, 0.329]], "relaxed_in": "r²SCAN+U (U = 1 eV on Pu)", "starting_structure": "a calculated one from the Alexandria database"}, "ground_state": {"method": "r²SCAN+U", "program": "dft", "energy_above_hull_meV_per_atom": 0, "magnetic_order": "antiferromagnetic"}, "notes_on_the_results": {"notes": ["The highest energy at which Cs 5p holds most of the states is −7.67 eV, and the next band begins 4.10 eV above that.", "The remaining notes are on the crystal's structure and ground state.", "The ground state's moments on plutonium are the spins alone, without the orbital moments that spin–orbit coupling brings. The real moments on plutonium, and their order, may be quite different, or they may vanish.", "The electrons with a U may settle in several states, and this is the lowest that a search found in this cell."]}, "run_times": {"this_property": ["r²SCAN+U single point with density of states, 2 runs (16 atoms, 4×4×4 k-mesh, 648-point k-mesh for the density of states, spin-polarised): 64 to 71 s each on 16 vCPUs (Intel Xeon).", "Of these, the runs added for the analysis of the shells (methods run: r²SCAN+U) used 17 vCPU-minutes.", "Of these, the runs added for the analysis of the band edges (methods run: r²SCAN+U) used 19 vCPU-minutes.", "A calculation may also rest on runs that weren't added for it."]}}